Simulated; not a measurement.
{"formula": "MgAu6Ge2", "space_group": "C2/m", "property": "Mössbauer parameters", "of": {"nucleus": "197Au"}, "method": {"name": "r²SCAN", "program": "dft", "known_error": "Those of linear gold(I) were 11 to 38% too small, and those of square-planar gold(III) up to 1.9 mm/s off, most of all where the measured one is near zero."}, "notes": ["Spin–orbit coupling is left out, which can move the gradients at and beside Au. In our tests it moved some heavy elements' by next to nothing, and Bi's in Bi₂Se₃ by over half.", "Where the asymmetry is near 1, the signs and Vzz's axis say little.", "The line was fitted to shifts from −1.47 to +2.45 mm/s, so one outside that range may be further off."], "values": {"sites": {"Au1": {"isomer_shift_mm_per_s": null, "quadrupole_splitting_mm_per_s": 0.79, "Vzz_1e21_V_per_m2": 6.94, "asymmetry": 0.68, "Vzz_axis": "at 48° to its shortest bond (to Ge)"}, "Au2": {"isomer_shift_mm_per_s": null, "quadrupole_splitting_mm_per_s": 2.06, "Vzz_1e21_V_per_m2": 19.3, "asymmetry": 0.19, "Vzz_axis": "at 74° to its shortest bond (to Ge)"}, "Au3": {"isomer_shift_mm_per_s": null, "quadrupole_splitting_mm_per_s": 1.84, "Vzz_1e21_V_per_m2": 15.2, "asymmetry": 0.95, "Vzz_axis": "towards a neighbouring Au"}}}, "structure": {"cell": {"a": 11.066, "b": 4.842, "c": 7.87, "beta": 127.18}, "sites": [["Mg", "2a", 0, 0, 0], ["Au", "4i", 0.1498, 0, 0.8182], ["Au", "4i", 0.325, 0, 0.3608], ["Au", "4i", 0.5373, 0, 0.8612], ["Ge", "4i", 0.1461, 0, 0.4748]], "relaxed_in": "r²SCAN", "starting_structure": "a calculated one from the Alexandria database"}, "ground_state": {"method": "r²SCAN", "program": "dft", "energy_above_hull_meV_per_atom": 126, "magnetic_order": "none"}, "notes_on_the_results": {"notes": ["The parameters are for atoms at rest. Velocities are for the γ ray of 77.3 keV. The splitting has the sign of eQVzz, for the ground level's tabulated quadrupole moment Q of +547 mb (Stone, IAEA, INDC(NDS)-0833, 2021). A site's number counts its element's sites in the structure's order.", "At Au1 the isomer shift comes out as +1.64 mm/s.", "At Au2 the isomer shift comes out as +2.56 mm/s.", "At Au3 the isomer shift comes out as +2.24 mm/s.", "By Löwdin's projections in the DFT code, Au1's d orbitals hold 9.70 electrons, and dxy + dx²−y² − (dxz + dyz)/2 − dz² is +0.01, with z along the axis of Vzz; Au2's d orbitals hold 9.67 electrons, and dxy + dx²−y² − (dxz + dyz)/2 − dz² is −0.10, with z along the axis of Vzz; Au3's d orbitals hold 9.78 electrons, and dxy + dx²−y² − (dxz + dyz)/2 − dz² is −0.01, with z along the axis of Vzz. These counts move charge from anions to cations, so they compare only between sites with like neighbours, and to about 0.03 electron. A positive imbalance makes Vzz more positive, but uneven p orbitals, which aren't counted, often outweigh it.", "The isomer shift is against a source in Pt, from the density at the nucleus by a straight line that is fitted to the measured shifts of 12 sites. It misses those by nearly a fifth of their range, so the shift isn't given as a value."]}, "run_times": {"this_property": ["r²SCAN single point with electric field gradients (9 atoms, 2,673 k-points): 95 s on 16 vCPUs (Intel Xeon).", "r²SCAN single point with electric field gradients on a coarser k-mesh as a check (9 atoms, 1,080 k-points): 1.8 min on 4 vCPUs (Intel Xeon).", "r²SCAN single point (9 atoms, 560 k-points): 20 s on 16 vCPUs (Intel Xeon).", "Together these used 38 vCPU-minutes."]}}